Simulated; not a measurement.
{"material": "amorphous Zn₃₀Sn₂₇Al₂₂Ga₂₁ oxide", "family": "amorphous oxide semiconductors", "design": {"base": "Zn", "second": "Ga", "second_percent": 21, "third": "Al", "third_percent": 22, "fourth": "Sn", "fourth_percent": 27}, "nominal_atomic_percent": {"Al": 8.85, "Ga": 8.45, "O": 59.76, "Sn": 10.87, "Zn": 12.07}, "method": "One cell of this glass, which learned potentials quenched from the melt and DFT then relaxed. One cell's values scatter about the glass's. Springs kept the hot anions from pairing. So fast a quench leaves more disorder than a real glass has, and the composition may really crystallise or unmix. VASP then calculated the cells in r²SCAN+rVV10 at one k-point, without spin. A cell counts as relaxed if no force is over 0.15 eV/Å. A learned potential proposes how the ions follow a strain or a field, and directions in which it slides are pinned. That can leave one cell's modulus a fifth too high. The moduli are Voigt's averages, an upper bound. Neighbours are counted within 1.32 times the cation's usual distance to its three nearest anions, and their means are over the cations. The mean bond length averages each kind of bond's median. The formation energy is from the elements' crystals and molecules, whose runs had their own cutoff and k-meshes, with no correction. The electrons' responses are plain r²SCAN's. ε∞ is from our DFT code, by perturbation theory on a 3×3×3 mesh, with the cells as VASP had relaxed them. The ions' part of κ is VASP's, with Born charges from a finite field at one k-point. The spectrum is VASP's, of independent electrons on a 3×3×3 mesh, with the empty bands raised by HSE06's shift. Tauc's line is fitted where α is 30,000 to 200,000 per cm, and no gap is given where it ends well below the cells' lowest transitions. The index is at 633 nm, from our DFT code's ε∞, with that spectrum's dispersion.", "check_against_measurements": {"summary": "Against measurements on dense films and bulk glasses of oxides and oxynitrides, this method's mean error, and its root-mean-square error in a change, were: density 1% low and 5% (45 cases); Young's modulus 18% low and 21% (29 cases); index 1% high and 3% (34 cases); dielectric constant κ 3% low and 37% (76 cases); Tauc gap 13% low and 23% (31 cases, and 1 with no value). Over amorphous materials of all sorts, they were 1% high and 2% for 50 bond lengths, and 1% high and 13% for 53 coordination numbers. No formation energy or thermal conductivity was compared. Those cases had ε∞ from VASP's finite field at one k-point, so the index and κ with our DFT code's ε∞ haven't been compared with measurements.", "properties": {"density": {"bar": "met", "least_change_taken_as_resolved": "12%"}, "Young's modulus": {"bar": "missed, with an error in a change of 21% (23% among films), against a bar of 11% and 64% for predicting no change", "least_change_taken_as_resolved": "26%"}, "refractive index": {"bar": "missed, with an error in a change of 4.1% among films, against a bar of 3.5% and 19% for predicting no change", "least_change_taken_as_resolved": "7%"}, "dielectric constant κ": {"bar": "missed, with an error in a change of 37% (45% among films), against a bar of 15% and 90% for predicting no change", "least_change_taken_as_resolved": "57%"}, "mean bond length": {"bar": "missed, with an error in a change of 2.7% among films, against a bar of 2% and 22% for predicting no change", "least_change_taken_as_resolved": "4%"}, "mean coordination number": {"bar": "missed, with an error in a change of 13% (15% among films), against a bar of 10% and 69% for predicting no change", "least_change_taken_as_resolved": "17%"}}}, "atoms_in_the_cell": {"Al": 9, "Ga": 9, "O": 61, "Sn": 11, "Zn": 12}, "density_g_per_cm3": 5.378, "youngs_modulus_gpa": 110.638, "mean_coordination": 4.927, "mean_bond_length_angstrom": 1.957, "formation_energy_ev_per_atom": -2.082, "static_dielectric_constant": 13.688, "refractive_index": 1.958, "bulk_modulus_gpa": 94.115, "shear_modulus_gpa": 42.42, "electronic_dielectric_constant": 3.711, "hse06_gap_between_levels_at_gamma_ev": 2.992, "failures": [], "structure_from_the_learned_potential": {"cubic_cell_side_angstrom": 10.67, "positions_angstrom": {"Al": [[7.935, 5.841, 10.471], [2.156, 0.893, 3.029], [6.213, 4.154, 2.062], [3.95, 4.899, 9.551], [4.521, 9.946, 0.327], [7.343, 10.388, 9.132], [8.882, 7.846, 3.885], [6.312, 7.544, 2.041], [5.375, 2.099, 10.233]], "Ga": [[10.648, 10.147, 8.427], [10.611, 9.888, 5.019], [2.712, 0.738, 8.884], [10.611, 6.707, 8.95], [0.577, 3.037, 2.822], [1.611, 7.291, 3.604], [6.616, 3.479, 4.867], [8.212, 5.014, 7.627], [3.391, 4.148, 3.8]], "O": [[1.807, 7.379, 1.525], [9.128, 0.074, 9.486], [10.396, 1.458, 7.503], [7.825, 7.978, 5.332], [10.372, 2.627, 10.386], [5.615, 5.83, 1.94], [7.779, 8.654, 8.599], [1.323, 0.484, 4.726], [2.654, 8.738, 4.057], [0.625, 1.302, 2.158], [0.676, 4.99, 9.331], [0.141, 4.588, 2.027], [3.392, 4.982, 7.904], [3.767, 0.703, 3.845], [4.934, 9.718, 5.444], [5.513, 7.951, 3.657], [5.538, 2.797, 1.156], [5.801, 5.811, 5.7], [9.44, 6.404, 7.517], [3.28, 7.279, 6.162], [1.136, 0.235, 9.881], [10.552, 8.411, 3.933], [8.137, 4.336, 5.917], [4.103, 0.851, 10.107], [7.945, 8.199, 2.46], [7.248, 0.335, 7.374], [1.534, 6.941, 7.905], [5.877, 2.866, 6.459], [7.501, 3.848, 3.272], [8.557, 1.518, 1.507], [9.537, 6.526, 10.565], [2.294, 10.052, 7.575], [6.945, 1.489, 9.71], [0.538, 4.174, 6.731], [5.05, 8.198, 7.693], [4.073, 1.142, 6.946], [5.364, 10.573, 1.841], [6.649, 1.504, 4.345], [10.34, 9.563, 1.214], [10.324, 9.353, 6.794], [2.998, 4.806, 0.373], [10.132, 3.084, 4.25], [9.238, 0.411, 4.812], [3.043, 5.852, 3.168], [7.704, 4.455, 0.813], [4.543, 6.521, 9.948], [5.115, 3.617, 3.568], [8.802, 3.521, 8.544], [3.095, 4.007, 5.607], [2.274, 2.465, 8.358], [9.031, 6.081, 3.832], [0.361, 8.5, 9.466], [0.994, 6.043, 4.843], [2.38, 2.781, 3.072], [5.935, 9.599, 9.961], [7.071, 7.289, 0.373], [4.854, 3.415, 9.18], [7.085, 5.774, 8.906], [3.197, 8.977, 9.952], [2.69, 10.258, 1.689], [4.664, 8.251, 1.367]], "Sn": [[3.703, 6.432, 1.338], [5.211, 7.674, 5.647], [10.161, 0.804, 0.543], [6.15, 7.669, 9.272], [0.305, 3.203, 8.5], [3.995, 3.154, 7.248], [4.246, 9.485, 3.152], [3.02, 8.229, 8.023], [2.044, 5.585, 6.474], [1.49, 9.093, 0.442], [5.87, 0.752, 6.044]], "Zn": [[8.23, 2.761, 10.606], [10.083, 4.841, 5.158], [5.257, 1.629, 2.767], [8.409, 1.771, 7.848], [7.493, 5.996, 4.968], [2.938, 10.603, 5.713], [8.738, 8.216, 7.003], [8.984, 4.721, 2.443], [10.528, 1.8, 5.585], [1.027, 4.841, 0.46], [9.05, 8.193, 0.815], [8.446, 1.281, 3.362]]}}, "structure_relaxed_by_dft": {"cubic_cell_side_angstrom": 10.672, "positions_angstrom": {"Al": [[7.929, 5.846, 10.468], [2.165, 0.889, 3.022], [6.227, 4.152, 2.063], [3.954, 4.902, 9.551], [4.514, 9.942, 0.336], [7.337, 10.387, 9.144], [8.874, 7.853, 3.886], [6.311, 7.543, 2.045], [5.375, 2.099, 10.238]], "Ga": [[10.667, 10.153, 8.418], [10.613, 9.894, 5.01], [2.719, 0.741, 8.886], [10.604, 6.704, 8.945], [0.583, 3.036, 2.813], [1.601, 7.29, 3.596], [6.626, 3.459, 4.865], [8.191, 5.0, 7.624], [3.401, 4.144, 3.798]], "O": [[1.804, 7.375, 1.512], [9.127, 0.087, 9.475], [10.418, 1.453, 7.508], [7.815, 7.988, 5.333], [10.401, 2.641, 10.394], [5.622, 5.827, 1.948], [7.778, 8.653, 8.608], [1.332, 0.489, 4.718], [2.65, 8.743, 4.043], [0.635, 1.297, 2.147], [0.689, 4.995, 9.324], [0.16, 4.61, 2.045], [3.389, 4.992, 7.907], [3.776, 0.708, 3.844], [4.93, 9.727, 5.454], [5.509, 7.947, 3.665], [5.542, 2.803, 1.154], [5.808, 5.822, 5.75], [9.424, 6.394, 7.508], [3.281, 7.282, 6.154], [1.141, 0.238, 9.89], [10.551, 8.406, 3.921], [8.122, 4.308, 5.911], [4.107, 0.85, 10.12], [7.938, 8.198, 2.461], [7.248, 0.321, 7.381], [1.517, 6.949, 7.886], [5.854, 2.861, 6.463], [7.528, 3.801, 3.252], [8.569, 1.533, 1.5], [9.534, 6.524, 10.56], [2.273, 10.05, 7.583], [6.94, 1.485, 9.71], [0.535, 4.173, 6.725], [5.041, 8.211, 7.698], [4.068, 1.129, 6.982], [5.373, 10.567, 1.844], [6.652, 1.497, 4.36], [10.334, 9.569, 1.203], [10.336, 9.342, 6.786], [3.005, 4.803, 0.374], [10.128, 3.075, 4.242], [9.245, 0.425, 4.808], [3.049, 5.856, 3.171], [7.706, 4.465, 0.816], [4.533, 6.528, 9.948], [5.137, 3.628, 3.572], [8.805, 3.513, 8.552], [3.097, 4.0, 5.608], [2.274, 2.472, 8.359], [9.016, 6.084, 3.837], [0.363, 8.5, 9.465], [0.987, 6.043, 4.843], [2.393, 2.774, 3.065], [5.932, 9.595, 9.972], [7.067, 7.29, 0.374], [4.849, 3.411, 9.18], [7.07, 5.771, 8.908], [3.195, 8.978, 9.953], [2.696, 10.259, 1.683], [4.66, 8.25, 1.378]], "Sn": [[3.703, 6.432, 1.34], [5.215, 7.684, 5.657], [10.166, 0.813, 0.538], [6.144, 7.671, 9.274], [0.31, 3.205, 8.5], [3.986, 3.156, 7.253], [4.255, 9.491, 3.162], [3.01, 8.227, 8.024], [2.044, 5.586, 6.47], [1.484, 9.096, 0.441], [5.868, 0.753, 6.06]], "Zn": [[8.23, 2.773, 10.602], [10.076, 4.839, 5.155], [5.274, 1.626, 2.765], [8.432, 1.743, 7.87], [7.488, 5.99, 4.98], [2.932, 10.607, 5.725], [8.739, 8.223, 7.004], [8.992, 4.737, 2.43], [10.547, 1.803, 5.592], [1.025, 4.833, 0.457], [9.04, 8.204, 0.807], [8.48, 1.387, 3.382]]}}, "run_times": ["r²SCAN response to a field in our DFT code, 4 runs (97 to 102 atoms): 27 to 33 s each on one H100."]}